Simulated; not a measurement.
{"formula": "Na2MnF4", "space_group": "Pbam", "property": "magnetic ground state among collinear orders", "method": {"name": "r²SCAN+U (U = 1.7 eV on Mn)", "program": "dft", "known_error": "On oxides and halides with a U in our tests, it told rightly whether a magnet has a net moment or is an antiferromagnet in 158 of 184, missed measured ordered moments by 0.3 μB on average, and gave an order to 10 of 11 that really have none. Its competing phases and elements may have used any of our builds. Put on one zero, their energies agreed within 0.13 meV per atom in nine of ten, but about one magnetic run in fifty ended in another state."}, "notes": ["The moments are spins alone, and a site's is that within a sphere whose radius is about 0.4 of its atom's shortest bond.", "A label such as F1 counts that element's sites, in the structure's order.", "In our tests on five chlorides and bromides, the gap in r²SCAN with a U was up to 1.5 eV too narrow. We have tested no fluoride, whose gap may be several eV too narrow."], "caution": "Some of these results are doubtful; see the notes after them.", "structure": {"cell": {"a": 5.616, "b": 9.65, "c": 3.26}, "sites": [["Na", "4g", 0.0675, 0.3185, 0], ["Mn", "2b", 0, 0, 0.5], ["F", "4g", 0.2381, 0.0433, 0], ["F", "4h", 0.142, 0.801, 0.5]], "relaxed_in": "r²SCAN+U (U = 1.7 eV on Mn)", "starting_structure": "a calculated one, made by putting other elements into a structure from the Materials Project or the Crystallography Open Database and relaxing it with the learned potential PET-OMat"}, "values": {"magnetic_order": "antiferromagnetic", "kind_of_order_is_decided_in_this_method": false, "net_moment_μB_per_formula_unit": 0.0, "site_moments_μB": {"Mn": [4.23, -4.23], "F1": [0.06, -0.06], "F2": [0.03, -0.03]}, "list_of_orders": [{"order": "the ground state's order (spins opposed in none of the Mn–Mn pairs at 3.26 Å, all at 5.58 Å and none at 5.62 Å)", "energy_meV_per_magnetic_atom": -0.1}, {"order": "spins opposed in none of the Mn–Mn pairs at 3.26 Å, half at 5.58 Å and none at 5.62 Å", "energy_meV_per_magnetic_atom": -0.1}, {"order": "spins opposed in none of the Mn–Mn pairs at 3.26 Å, half at 5.58 Å and all at 5.62 Å", "energy_meV_per_magnetic_atom": -0.1}, {"order": "parallel spins", "energy_meV_per_magnetic_atom": 0}, {"order": "spins opposed in all of the Mn–Mn pairs at 3.26 Å, half at 5.58 Å and all at 5.62 Å", "energy_meV_per_magnetic_atom": 2.5}]}, "ground_state": {"method": "r²SCAN+U", "program": "dft", "energy_above_hull_meV_per_atom": 0}, "notes_on_the_results": {"notes": ["By their coarse meshes of k-points, the list's energies can be several meV off.", "The magnetic order is undecided, since the lowest states are too close to rank with confidence. One of them has a net moment of 5.0 μB per formula unit, and the values are for another. Spins are parallel out to 3.26 Å, and opposed in all of the Mn–Mn pairs at 5.58 Å and in none at 5.62 Å. The spins form alternating (010) layers, 4.8 Å apart.", "This is the lowest state found from nine collinear starts. The list's distances and energies, per Mn, are from rougher runs with fewer k-points, on the structure relaxed from parallel spins. With the full k-points, and relaxed only where that promised a gain, this state lies 0.1 meV per Mn below parallel spins. Relaxing this order promised next to no gain, so its structure is the one to which the parallel start relaxed. The gap depends on the order: in r²SCAN+U and on the same k-points, another state, with a net moment of 5.0 μB per formula unit, has a gap that is 0.27 eV narrower. In the rougher runs, an opposed order at +2.6 meV per Mn has a gap in r²SCAN+U that is 0.37 eV wider than parallel spins'. The list leaves out further states, from +1.1 up."]}}